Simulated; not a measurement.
{"compound": "Zn(C11H11N2)2", "formula": "C22H22N4Zn", "g_per_mol": 407.8, "ligands_with_charges_guessed_from_their_bond_lengths": {"C11H11N2": "Cc1cc(C)c(-c2ccccn2)[n-]1, bound by 2 N"}, "crystal": "The start is a measured structure (at 173 K, Klappa et al., 2004, doi:10.1039/b315523d; COD 7013862). As it's used here, it's in P-1 and is made of molecules, with 4 C22H22N4Zn in a primitive cell.", "method": "Plane-wave PAW DFT in VASP 6.6.1, at 520 eV, without spin–orbit coupling. rev-vdW-DF2 relaxed the crystal, with its cell and in its starting symmetry unless a mode at Γ proved clearly unstable, and the free molecule. r²SCAN-D4, r²SCAN+rVV10 and, in all but the dearest crystals, PBE0-D4 are single points on those structures. The compound is taken to stay this crystal and to evaporate whole: melting, other crystal forms, the loss of a ligand and decomposition weren't calculated, so a value doesn't show that it can be sublimed. Each molecule is in a cube that keeps it over 9 Å from its images, with a dipole correction. The crystal's k-mesh is 2×2×2 for its energies, in a primitive cell of 11.8×12.2×13.7 Å, and repeats over at least 10.5 Å for its relaxation. This crystal has no PBE0-D4, as it would probably have taken over 10 hours on the one machine of 32 CPUs that a run has. No larger or smaller molecule was tried in the vapour. Its vibrations weren't calculated, so it has no vapour pressure, and the crystal's stability is untested.", "known_errors": ["In a check against measurements, rev-vdW-DF2 met our marks for enthalpies and temperatures, but missed our mark for changes between like compounds. They're mostly halides, carbonyls, cyclopentadienyls and β-diketonates, with no amide or alkoxide. Some vibrations, single points and gases' shapes were redone after its first scores.", "On 69 measured crystals the enthalpy's mean error was 13% in rev-vdW-DF2, 13% in r²SCAN-D4, 19% in r²SCAN+rVV10 and 11% in PBE0-D4, with biases of +8%, +3%, +17% and +3%. Part of that is the measurements', as two of one compound differ by 13% on average, in the 39 that have several. In rev-vdW-DF2 the change between 92 like pairs was off by 14 kJ/mol (81% of its mean size), with the right sign in 40 of the 53 changes of 10 kJ/mol or more.", "On 29, the kelvins at which a measured pressure is reached were off by 8%, 12%, 8% and 12%, in that order of methods, and the pressures by a mean 1.0, 1.6, 1.0 and 1.7 powers of ten. For the 16 metal-organics, hypothetical packings included, log10 of the calculated pressure over the measured one averaged +1.2, +1.9, +0.1 and +2.4, and 9 M(acac)3's entropies of sublimation were 12 to 20% too high, which r²SCAN+rVV10's high enthalpies offset.", "Hypothetical packings were off by 24% in 25 enthalpies and 15% in 6 temperatures, in rev-vdW-DF2. The worst temperature, ZrBr4's, was off by -44%.", "A second DFT program, our DFT code, repeated 44 early crystals' static energies on the same structures. It differed by a mean 1.5% in r²SCAN+rVV10, but was always lower in rev-vdW-DF2: by 4 to 7% for compounds with carbon, and by up to 18% for halides.", "In small crystals, 680 eV (six tested) or finer grids (five) moved the static energies by 0.6% at most. Another 3 Å on the least vacuum and the mesh's least repeat (eleven) moved them by up to 0.3%, or 2% in SbI3. A larger cell for the vibrations moved six crystals' entropies by up to 1.6%, and their lowest optical modes by up to 7%, but in 39 whose first cell had forces of over 0.04 eV/Å it moved the entropy by up to 6%, and in 17 of those a low mode by 10 to 58%. ", "For a random 30 early molecules of over 35 atoms, a longer search of the gas's shapes, from another seed, gained at most 0.6 kJ/mol (0.3% of the static energy). "], "spin": {"net_unpaired_electrons": "0", "about": "No other spin of the crystal's own molecule was calculated."}, "sublimation": [{"change": "Zn(C11H11N2)2, crystal → Zn(C11H11N2)2, gas", "static_energy_kJ_per_mol": {"rev-vdW-DF2": 155.2, "r²SCAN-D4": 149.1, "r²SCAN+rVV10": 162.5, "range": "13.4 kJ/mol, 9% of their mean size"}, "enthalpy_at_298_K_kJ_per_mol_guessed_as_2RT_less": {"rev-vdW-DF2": 150.2, "r²SCAN-D4": 144.1, "r²SCAN+rVV10": 157.6, "range": "13.5 kJ/mol, 9% of their mean size"}}], "parts_of_the_first_static_energy_kJ_per_mol": {"parting_the_rigid_molecules_in_rev-vdW-DF2": 161.7, "their_relaxing_in_the_gas_in_rev-vdW-DF2": -6.5, "the_D4_term_of_r²SCAN-D4": 97.2}, "in_rev-vdW-DF2": {"mean_bonds_Å": {"measured": {"Zn–N": 2.003}, "relaxed_crystal": {"Zn–N": 2.007}, "gas": {"Zn–N": 1.999}}, "crystal": {"density_g_per_cm3": 1.405, "short_contacts_between_molecules_Å": {"C···H": 2.53, "H···H": 2.05, "N···H": 2.59, "Zn···C": 4.06}, "space_group": "P-1", "hall_symbol": "-P 1", "cell_Å_and_degrees": [11.773, 12.19, 13.659, 81.605, 84.179, 87.463], "fractional_sites": "Zn 0.8018 0.7013 0.3175; Zn 0.5473 0.2222 0.1054; N 0.8299 0.6683 0.1733; N 0.6358 0.7651 0.3290; N 0.8460 0.5457 0.3506; N 0.8383 0.8404 0.3591; N 0.7111 0.1580 0.0902; N 0.5321 0.2961 0.2342; N 0.5947 0.3099 0.9773; N 0.4059 0.1526 0.1642; C 0.8552 0.5886 0.9923; C 0.4348 0.8928 0.3215; C 0.8290 0.7014 0.9959; C 0.4385 0.7848 0.2970; C 0.8687 0.5167 0.0790; C 0.5316 0.9355 0.3501; C 0.8933 0.3667 0.4006; C 0.8940 0.9970 0.4071; C 0.8167 0.7369 0.0885; C 0.5411 0.7244 0.3021; C 0.8558 0.5576 0.1714; C 0.6340 0.8706 0.3532; C 0.8666 0.4924 0.2667; C 0.7418 0.9083 0.3748; C 0.8962 0.3796 0.2962; C 0.7745 0.0075 0.4048; C 0.8620 0.4697 0.4316; C 0.9305 0.8942 0.3782; C 0.9232 0.2896 0.2331; C 0.7013 0.1061 0.4270; C 0.8439 0.4984 0.5347; C 0.0493 0.8471 0.3632; C 0.9412 0.1038 0.0552; C 0.4858 0.3696 0.4174; C 0.8753 0.0460 0.1362; C 0.5868 0.3997 0.3576; C 0.8909 0.1860 0.9909; C 0.4090 0.3031 0.3850; C 0.6399 0.4346 0.8416; C 0.2290 0.0878 0.2094; C 0.7605 0.0768 0.1504; C 0.6058 0.3603 0.2667; C 0.7734 0.2137 0.0088; C 0.4330 0.2658 0.2915; C 0.7106 0.2966 0.9487; C 0.3623 0.1944 0.2505; C 0.7413 0.3743 0.8635; C 0.2511 0.1558 0.2801; C 0.5517 0.3929 0.9131; C 0.3256 0.0875 0.1397; C 0.8568 0.3935 0.8084; C 0.1700 0.1839 0.3649; C 0.4289 0.4277 0.9254; C 0.3445 0.0262 0.0525; H 0.8636 0.5570 0.9211; H 0.3565 0.9443 0.3168; H 0.8165 0.7595 0.9287; H 0.3649 0.7484 0.2727; H 0.8888 0.4290 0.0763; H 0.5292 0.0199 0.3680; H 0.9122 0.2901 0.4487; H 0.9486 0.0570 0.4293; H 0.7951 0.8236 0.0967; H 0.5489 0.6398 0.2837; H 0.9312 0.2087 0.2797; H 0.0038 0.3026 0.1846; H 0.8558 0.2825 0.1840; H 0.7499 0.1645 0.4595; H 0.6257 0.0832 0.4793; H 0.6698 0.1529 0.3589; H 0.8517 0.5882 0.5344; H 0.9078 0.4555 0.5815; H 0.7585 0.4749 0.5714; H 0.0533 0.7575 0.3908; H 0.1087 0.8892 0.4016; H 0.0818 0.8573 0.2836; H 0.0324 0.0842 0.0424; H 0.4680 0.3969 0.4904; H 0.9116 0.9810 0.1886; H 0.6507 0.4499 0.3812; H 0.9416 0.2301 0.9273; H 0.3315 0.2775 0.4319; H 0.6316 0.5026 0.7810; H 0.1504 0.0439 0.2084; H 0.7051 0.0359 0.2128; H 0.6835 0.3804 0.2175; H 0.8556 0.4696 0.7540; H 0.8875 0.3247 0.7671; H 0.9225 0.4030 0.8585; H 0.0879 0.1448 0.3640; H 0.1525 0.2742 0.3603; H 0.2013 0.1545 0.4378; H 0.3901 0.3940 0.9998; H 0.3796 0.3980 0.8704; H 0.4177 0.5185 0.9172; H 0.2623 0.0032 0.0306; H 0.3952 0.9484 0.0692; H 0.3903 0.0765 0.9878"}, "gas": {"Zn(C11H11N2)2": {"search": "The learned potential OrbMol-v2 relaxed 16 shaken starts, with any groups turned, and no other isomer tried. DFT relaxed the shape that it has in the crystal's start, and the potential's lowest. They ended within 0.3 kJ/mol.", "ligand_atoms_at_bonding_distance": "Zn has 4 N", "dipole_D": 2.84, "structure_Å": "Zn 0.116 0.152 0.036; N 0.801 -1.778 -0.172; N -1.925 0.312 -0.174; N 0.921 0.017 1.795; N 0.148 1.378 -1.467; C 1.868 -4.332 -0.078; C -4.591 0.781 -0.759; C 1.208 -3.887 -1.235; C -4.242 -0.070 0.302; C 1.989 -3.495 1.018; C -3.604 1.390 -1.514; C 1.783 0.028 3.874; C 0.370 2.781 -3.212; C 0.693 -2.599 -1.227; C -2.893 -0.269 0.552; C 1.445 -2.189 0.971; C -2.241 1.152 -1.215; C 1.504 -1.224 2.029; C -1.124 1.720 -1.912; C 2.055 -1.242 3.332; C -1.011 2.604 -3.011; C 1.088 0.774 2.906; C 1.051 2.016 -2.249; C 2.782 -2.350 4.030; C -2.098 3.242 -3.819; C 0.565 2.169 2.987; C 2.520 1.855 -2.039; H 2.290 -5.339 -0.040; H -5.642 0.967 -0.990; H 1.098 -4.521 -2.114; H -4.996 -0.562 0.916; H 2.502 -3.833 1.916; H -3.868 2.052 -2.335; H 2.063 0.375 4.868; H 0.833 3.402 -3.978; H 0.170 -2.190 -2.097; H -2.553 -0.918 1.364; H 3.073 -2.036 5.042; H 3.705 -2.643 3.499; H 2.163 -3.257 4.132; H -1.665 3.871 -4.610; H -2.751 3.887 -3.206; H -2.747 2.497 -4.311; H 0.936 2.786 2.151; H 0.873 2.647 3.928; H -0.537 2.192 2.940; H 2.806 2.095 -1.001; H 3.085 2.515 -2.711; H 2.844 0.817 -2.231"}}}, "run_times": ["r²SCAN single point on a molecule, to choose its spin, in VASP (49 atoms): 63 s on 16 vCPUs (AMD EPYC).", "rev-vdW-DF2 relaxation of a crystal and its cell in VASP (196 atoms): 2,552 s on 16 vCPUs (AMD EPYC).", "single points on a crystal, up to r²SCAN+rVV10, in VASP (196 atoms): 2,802 s on 16 vCPUs (AMD EPYC).", "rev-vdW-DF2 single point on a molecule in its crystal's shape, in VASP, 2 runs (49 atoms): 180 to 202 s each on 16 vCPUs (AMD EPYC).", "a search of a molecule's shapes, with the learned potential OrbMol-v2 (49 atoms): 85 s on 8 vCPUs (AMD EPYC).", "rev-vdW-DF2 relaxation of a molecule in VASP, 2 runs (49 atoms): 1,470 to 1,626 s each on 16 vCPUs (AMD EPYC, Intel Xeon).", "single points on a molecule, up to r²SCAN+rVV10, in VASP (49 atoms): 637 s on 16 vCPUs (AMD EPYC).", "single points on a molecule, up to PBE0, in VASP (49 atoms): 366 s on 16 vCPUs (AMD EPYC)."]}